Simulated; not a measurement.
{"formula": "Sc5ZrZn6", "space_group": "Cmmm", "property": "magnetic ground state among collinear orders", "method": {"name": "r²SCAN", "program": "dft", "known_error": "On metals with no moment on V to Ni or in an f shell in our tests, it told rightly whether a magnet has a net moment or is an antiferromagnet in 4 of 7, gave moments to 7 of 18 that have no magnetic order, and made weak magnets' moments several times too large. Its competing phases and elements may have used any of our builds. Put on one zero, their energies agreed within 0.13 meV per atom in nine of ten, but about one magnetic run in fifty ended in another state."}, "notes": ["The moments are spins alone, and a site's is that within a sphere whose radius is about 0.4 of its atom's shortest bond.", "A label such as Sc1 counts that element's sites, in the structure's order.", "r²SCAN can give a metal moments that are too large, or that the real one lacks, and can choose the wrong order."], "caution": "Some of these results are doubtful; see the notes after them.", "values": {"magnetic_order": "ferromagnetic", "kind_of_order_is_decided_in_this_method": true, "net_moment_μB_per_formula_unit": 1.37, "magnetisation_T": 0.072, "site_moments_μB": {"Sc1": 0.15, "Sc3": 0.14, "Zr": 0.41}, "spin_polarisation_at_fermi_level_percent": -5, "list_of_orders": [{"order": "parallel spins", "energy_meV_per_magnetic_atom": 0}, {"order": "spins opposed in all of the Sc1–Sc1 pairs at 4.70 Å, all of the Zr–Zr pairs at 4.70 Å, none at 6.67 Å and half at 7.45 Å", "energy_meV_per_magnetic_atom": 3.8}, {"order": "spins opposed in none of the Zr–Zr pairs at 4.70 Å, none at 6.67 Å and all at 7.45 Å (0.1 μB on Sc)", "energy_meV_per_magnetic_atom": 13.0}]}, "structure": {"cell": {"a": 4.702, "b": 14.131, "c": 6.667}, "sites": [["Sc", "2a", 0, 0, 0], ["Sc", "4i", 0, 0.3335, 0], ["Sc", "4j", 0, 0.3336, 0.5], ["Zr", "2d", 0, 0, 0.5], ["Zn", "4l", 0, 0.5, 0.2467], ["Zn", "8n", 0, 0.1678, 0.2478]], "relaxed_in": "r²SCAN", "starting_structure": "a calculated one from the Alexandria database"}, "ground_state": {"method": "r²SCAN", "program": "dft", "energy_above_hull_meV_per_atom": 9}, "notes_on_the_results": {"notes": ["By their coarse meshes of k-points, the list's energies can be several meV off.", "The polarisation is averaged over about 0.1 eV, and is negative since it favours the minority spin.", "This is the lowest state found from ten collinear starts. The list's distances and energies, per Zr, are from rougher runs with fewer k-points, on the structure relaxed from parallel spins. With the full k-points, and relaxed only where that promised a gain, the best other state lies 4.3 meV per Zr higher. Most of the moment lies outside the spheres of the atoms that count as magnetic, so these energies aren't couplings between those atoms' spins. The list leaves out further states, from +19.2 up."]}}